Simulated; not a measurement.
{"material": "amorphous Al₁O₁.₀₉N₀.₂₇ on monolayer WSe₂", "family": "amorphous insulators on monolayer channels", "design": {"channel": "WSe2", "host": "Al", "guest": null, "share": 0.3, "nitrogen": 0.2}, "what": "one periodic stack of amorphous Al₁O₁.₀₉N₀.₂₇ and monolayer WSe₂, with two interfaces", "formula": "Al64W12H8N18O73Se24", "method": "A stack is periodic, with one perfect trigonal prismatic sheet of 12 formula units between the two faces of a film of the insulator. The film was melted and quenched alone by the learned potential PET-MAD, with every mass set to 25 u, and four hydrogens on each face, which extra anions balance (two H₂O in an oxide). Restraints kept it within 21 Å, the anions apart, and each hydrogen on an anion near its face. That potential, with D3's dispersion, laid the sheet on the film and set the stack's height. Then r²SCAN+rVV10 relaxed its atoms for up to about eight steps at Γ, and r²SCAN at one other k-point lined up the sheet and the film's middle by the potentials at their atoms. The insulator's edges are medians over 6 cells of the glass alone, which PET-MAD quenched and r²SCAN relaxed. They are from PBE0 with 1/ε∞ of exact exchange, in one snapshot of PET-MAD's zero-point and 300 K vibrations. The sheet is cut from the 2H crystal, as r²SCAN+rVV10 relaxes that. Its edges are the free sheet's in HSE06, each moved as spin–orbit coupling moves r²SCAN's. The code is our DFT code, but for the crystal, the spin–orbit shifts and the glass's ε∞, which are VASP's.", "check_against_measurements": {"summary": "This method failed its check, against 20 barriers for holes by photoemission on MoS₂ and WS₂ of one or more layers. A change of insulator was 1.31 eV off (root mean square), where 0.5 was allowed and predicting no change gives 1.28. The values were 1.0 eV off, and the worst, one each of TiO₂ and ZnO, 2.5 eV. Three changes of channel on silica were 0.95 eV off, against 0.57. Six conduction edges by internal photoemission were from 0.4 eV too low to 1.4 eV too high. These figures are from before hydrogen was tethered to the anions in the melt. The channel's gap, which the barrier for electrons subtracts, is unchecked, as are the density, the permittivity and the bonds.", "properties": {}}, "caveats": ["The barriers rest on the dipoles of the film's faces, which the potential and the assumed amount of hydrogen set, and the standard errors leave that out. The potential feels no long-range field, and nothing keeps a film unpolarised. So a stack's barriers are for the film's middle, between faces whose own can differ by 2 eV. An insulator that is grown on a sheet may meet it quite differently, and its screening of the sheet's gap isn't included.", "A stack has a gap if r²SCAN gives it over 0.3 eV at its one k-point. The others are averaged in, and the mean is unsound if they are the majority.", "By our own rule, a cell is partly crystallised if its cations' strongest Bragg peak is over half a perfect crystal's. Glassy ones have 0.15 to 0.4 of it, and some lie between.", "The hybrid's gaps of these glasses can miss those of real films by about 2 eV either way. Silica's is 9.9 eV against a measured 8.9 (Afanas'ev and Stesmans, 2000).", "The quick quench leaves defects in some films, such as molecules of water, or silicon with under four anions."], "this_stack": {"electron_barrier_ev": -0.039, "hole_barrier_ev": 4.214, "r2scan_gap_at_one_k_point_ev": 1.881}, "mean_of_all_stacks": {"electron_barrier_ev": 1.09, "hole_barrier_ev": 3.073, "percent_with_a_gap": 100.0}, "partly_crystallised": false, "strongest_bragg_peak_of_the_cations": 0.263, "closest_pair_across_without_hydrogen": {"atoms": "Se–O", "angstrom": 2.94}, "hydrogens_on_no_anion": 0, "oxygens_with_two_or_more_hydrogens": 0, "quench_ps": 14.4, "structure_from_learned_potential": {"lattice_angstrom": [[11.424, 0.0, 0.0], [-5.712, 9.894, 0.0], [0.0, 0.0, 26.484]], "sites_fractional": [["W", 0.1896, 0.6803, 0.0561], ["Se", 0.8583, 0.3476, 0.9939], ["Se", 0.8561, 0.3477, 0.12], ["W", 0.3564, 0.0143, 0.0561], ["Se", 0.0232, 0.6804, 0.9933], ["Se", 0.0235, 0.6808, 0.1191], ["W", 0.1929, 0.1802, 0.0579], ["Se", 0.8569, 0.8476, 0.9933], ["Se", 0.8565, 0.8467, 0.1192], ["W", 0.3567, 0.513, 0.0567], ["Se", 0.0291, 0.1837, 0.9966], ["Se", 0.0237, 0.1806, 0.1201], ["W", 0.5224, 0.8465, 0.0562], ["Se", 0.19, 0.5132, 0.994], ["Se", 0.1912, 0.5156, 0.1198], ["W", 0.5242, 0.3472, 0.0566], ["Se", 0.1906, 0.0148, 0.9935], ["Se", 0.1905, 0.0121, 0.1198], ["W", 0.6905, 0.6801, 0.0561], ["Se", 0.3572, 0.346, 0.9941], ["Se", 0.3587, 0.3479, 0.1201], ["W", 0.8577, 0.0138, 0.057], ["Se", 0.523, 0.6796, 0.9935], ["Se", 0.524, 0.6804, 0.1186], ["W", 0.6906, 0.1825, 0.0565], ["Se", 0.3564, 0.8471, 0.9931], ["Se", 0.3557, 0.8473, 0.1182], ["W", 0.8566, 0.5137, 0.0564], ["Se", 0.5237, 0.1811, 0.9934], ["Se", 0.5232, 0.1799, 0.1193], ["W", 0.0235, 0.8475, 0.0562], ["Se", 0.6901, 0.5133, 0.9934], ["Se", 0.6905, 0.5141, 0.1194], ["W", 0.0241, 0.3491, 0.0577], ["Se", 0.6899, 0.0148, 0.9948], ["Se", 0.69, 0.0142, 0.1186], ["Al", 0.2719, 0.0572, 0.3634], ["O", 0.5646, 0.9509, 0.773], ["Al", 0.7316, 0.0865, 0.8664], ["Al", 0.0337, 0.7007, 0.6324], ["Al", 0.0707, 0.9799, 0.6227], ["O", 0.1031, 0.0232, 0.5582], ["Al", 0.481, 0.135, 0.2713], ["O", 0.3712, 0.5174, 0.3343], ["N", 0.7744, 0.4399, 0.7075], ["N", 0.6147, 0.1203, 0.5417], ["Al", 0.8692, 0.8442, 0.7687], ["O", 0.0378, 0.9433, 0.7382], ["O", 0.9622, 0.3561, 0.5434], ["O", 0.5413, 0.4124, 0.3704], ["O", 0.9499, 0.5435, 0.4939], ["O", 0.6241, 0.102, 0.2694], ["O", 0.5486, 0.3088, 0.272], ["O", 0.0725, 0.2747, 0.3909], ["N", 0.0729, 0.8052, 0.4948], ["Al", 0.3119, 0.5963, 0.4935], ["Al", 0.4839, 0.1568, 0.5113], ["O", 0.6483, 0.7476, 0.6171], ["O", 0.8418, 0.985, 0.7357], ["O", 0.6062, 0.1241, 0.8678], ["Al", 0.4184, 0.683, 0.348], ["Al", 0.1912, 0.3201, 0.4399], ["O", 0.2478, 0.7147, 0.4855], ["Al", 0.8952, 0.1693, 0.3979], ["Al", 0.9862, 0.8595, 0.5363], ["O", 0.2587, 0.1985, 0.356], ["Al", 0.8206, 0.3045, 0.6977], ["O", 0.92, 0.5293, 0.6178], ["O", 0.0364, 0.5037, 0.3542], ["Al", 0.2746, 0.6077, 0.8126], ["O", 0.4919, 0.0862, 0.6569], ["O", 0.4032, 0.2082, 0.8661], ["Al", 0.5461, 0.2204, 0.8402], ["O", 0.538, 0.2055, 0.7692], ["Al", 0.2761, 0.767, 0.7103], ["O", 0.3226, 0.7615, 0.8415], ["O", 0.741, 0.6536, 0.8668], ["O", 0.7367, 0.6158, 0.4328], ["Al", 0.6213, 0.9067, 0.4217], ["O", 0.9672, 0.6629, 0.4043], ["O", 0.1604, 0.7133, 0.5879], ["Al", 0.7619, 0.2348, 0.3007], ["O", 0.6854, 0.2736, 0.3544], ["O", 0.3606, 0.3883, 0.4267], ["O", 0.098, 0.2406, 0.7275], ["N", 0.5118, 0.2237, 0.4475], ["O", 0.1716, 0.2823, 0.5757], ["Al", 0.9541, 0.3714, 0.8004], ["O", 0.6885, 0.754, 0.7825], ["Al", 0.0709, 0.3524, 0.6886], ["O", 0.2836, 0.5732, 0.5607], ["Al", 0.7739, 0.7117, 0.587], ["O", 0.46, 0.8317, 0.5725], ["O", 0.0693, 0.7011, 0.3059], ["O", 0.5313, 0.9865, 0.4026], ["Al", 0.5221, 0.4147, 0.5638], ["N", 0.9229, 0.2685, 0.647], ["Al", 0.4921, 0.8276, 0.8248], ["Al", 0.3452, 0.5753, 0.7059], ["Al", 0.1719, 0.9233, 0.7124], ["Al", 0.1042, 0.678, 0.524], ["O", 0.3762, 0.975, 0.4999], ["O", 0.8892, 0.1188, 0.8983], ["N", 0.9562, 0.798, 0.6068], ["O", 0.4522, 0.6523, 0.8135], ["O", 0.9013, 0.4962, 0.8025], ["Al", 0.2659, 0.443, 0.6016], ["Al", 0.1232, 0.6913, 0.3729], ["N", 0.1502, 0.4299, 0.4773], ["Al", 0.0569, 0.2661, 0.5273], ["O", 0.2644, 0.6379, 0.7479], ["O", 0.6424, 0.9499, 0.486], ["O", 0.6995, 0.1428, 0.7166], ["O", 0.8553, 0.8096, 0.3497], ["N", 0.2158, 0.4821, 0.6587], ["Al", 0.9797, 0.41, 0.4789], ["Al", 0.5456, 0.1518, 0.3906], ["N", 0.8042, 0.7448, 0.5179], ["O", 0.4483, 0.8293, 0.3103], ["Al", 0.5608, 0.839, 0.6276], ["Al", 0.5028, 0.9393, 0.5217], ["Al", 0.7606, 0.1178, 0.5097], ["O", 0.1355, 0.3705, 0.2809], ["Al", 0.9028, 0.6666, 0.4668], ["O", 0.1452, 0.1953, 0.4876], ["O", 0.4879, 0.663, 0.4797], ["O", 0.5199, 0.8726, 0.2078], ["O", 0.608, 0.4835, 0.7775], ["Al", 0.5846, 0.9291, 0.2675], ["O", 0.5829, 0.7709, 0.3802], ["N", 0.409, 0.2241, 0.5627], ["N", 0.2255, 0.8894, 0.3935], ["O", 0.7932, 0.542, 0.3253], ["Al", 0.8271, 0.6613, 0.3733], ["Al", 0.3942, 0.1687, 0.6434], ["Al", 0.0086, 0.0691, 0.7117], ["O", 0.896, 0.9293, 0.8305], ["O", 0.6764, 0.3937, 0.8579], ["Al", 0.7432, 0.4522, 0.6411], ["O", 0.502, 0.3247, 0.6757], ["Al", 0.2361, 0.8678, 0.4613], ["N", 0.6714, 0.532, 0.6053], ["O", 0.3413, 0.4517, 0.7575], ["Al", 0.7296, 0.7925, 0.8488], ["Al", 0.2328, 0.1834, 0.5428], ["N", 0.2197, 0.0478, 0.6607], ["O", 0.1362, 0.1952, 0.8265], ["O", 0.8613, 0.232, 0.4574], ["Al", 0.5128, 0.0575, 0.7322], ["Al", 0.5128, 0.3806, 0.4387], ["O", 0.6893, 0.0129, 0.6246], ["Al", 0.9319, 0.5877, 0.7416], ["Al", 0.7635, 0.5543, 0.8207], ["N", 0.4215, 0.0711, 0.3362], ["O", 0.4287, 0.4712, 0.6007], ["O", 0.7219, 0.925, 0.2903], ["Al", 0.3062, 0.7024, 0.6039], ["N", 0.3995, 0.7571, 0.6648], ["O", 0.8811, 0.2186, 0.3369], ["Al", 0.5938, 0.3607, 0.7336], ["Al", 0.9668, 0.106, 0.8393], ["O", 0.9757, 0.3907, 0.733], ["Al", 0.9035, 0.3741, 0.6006], ["Al", 0.1927, 0.3277, 0.7851], ["Al", 0.6383, 0.6481, 0.4823], ["Al", 0.7456, 0.054, 0.7601], ["Al", 0.3712, 0.3749, 0.3577], ["O", 0.3652, 0.0383, 0.2254], ["Al", 0.0522, 0.3609, 0.3349], ["Al", 0.7498, 0.8728, 0.346], ["Al", 0.6178, 0.1218, 0.6116], ["Al", 0.9342, 0.5249, 0.3064], ["N", 0.8546, 0.1748, 0.811], ["O", 0.8749, 0.6885, 0.7721], ["Al", 0.5336, 0.5895, 0.7712], ["O", 0.2922, 0.7097, 0.3786], ["O", 0.5194, 0.6082, 0.7021], ["N", 0.6421, 0.8902, 0.8689], ["Al", 0.638, 0.3876, 0.3246], ["O", 0.7248, 0.2983, 0.6168], ["O", 0.5577, 0.4698, 0.5001], ["O", 0.8901, 0.1142, 0.5482], ["N", 0.0918, 0.7277, 0.699], ["Al", 0.3848, 0.8984, 0.3586], ["O", 0.3298, 0.9344, 0.7334], ["O", 0.8621, 0.3851, 0.2699], ["Al", 0.5596, 0.574, 0.6433], ["Al", 0.8697, 0.1042, 0.6169], ["O", 0.1318, 0.436, 0.8158], ["O", 0.7918, 0.9954, 0.3993], ["O", 0.9688, 0.0456, 0.6456], ["H", 0.0541, 0.7738, 0.2963], ["H", 0.2314, 0.4327, 0.2818], ["H", 0.4875, 0.78, 0.1991], ["H", 0.3719, 0.9623, 0.2135], ["H", 0.6393, 0.4186, 0.8861], ["H", 0.6017, 0.8646, 0.9044], ["H", 0.3185, 0.189, 0.8514], ["H", 0.8944, 0.0808, 0.9302]]}, "structure_after_r2scan": {"lattice_angstrom": [[11.424, 0.0, 0.0], [-5.712, 9.894, 0.0], [0.0, 0.0, 26.484]], "sites_fractional": [["W", 0.2078, 0.7058, 0.0534], ["Se", 0.8751, 0.3719, 0.9913], ["Se", 0.8743, 0.3729, 0.1181], ["W", 0.3742, 0.039, 0.0538], ["Se", 0.0406, 0.7054, 0.9907], ["Se", 0.0416, 0.7061, 0.1168], ["W", 0.2103, 0.2055, 0.0554], ["Se", 0.8748, 0.8727, 0.9906], ["Se", 0.8746, 0.8721, 0.1169], ["W", 0.3738, 0.5375, 0.0541], ["Se", 0.0472, 0.2096, 0.9936], ["Se", 0.0415, 0.2056, 0.1181], ["W", 0.5395, 0.8714, 0.054], ["Se", 0.2072, 0.5381, 0.991], ["Se", 0.209, 0.5408, 0.1175], ["W", 0.5415, 0.3726, 0.0547], ["Se", 0.2085, 0.0402, 0.9908], ["Se", 0.208, 0.0373, 0.1177], ["W", 0.7085, 0.7051, 0.0536], ["Se", 0.3749, 0.3712, 0.9913], ["Se", 0.3758, 0.3732, 0.1182], ["W", 0.875, 0.0396, 0.0544], ["Se", 0.5402, 0.7039, 0.991], ["Se", 0.5417, 0.7048, 0.1162], ["W", 0.7079, 0.2071, 0.0548], ["Se", 0.374, 0.8725, 0.9902], ["Se", 0.3733, 0.8721, 0.1162], ["W", 0.8744, 0.5384, 0.0541], ["Se", 0.5416, 0.2068, 0.9912], ["Se", 0.5403, 0.205, 0.1177], ["W", 0.0417, 0.8731, 0.0537], ["Se", 0.7077, 0.5374, 0.9909], ["Se", 0.7088, 0.5397, 0.1174], ["W", 0.0415, 0.3736, 0.0552], ["Se", 0.7057, 0.04, 0.9924], ["Se", 0.7068, 0.0383, 0.1172], ["Al", 0.2651, 0.054, 0.3641], ["O", 0.5612, 0.9447, 0.7741], ["Al", 0.7323, 0.0811, 0.8695], ["Al", 0.029, 0.6956, 0.6329], ["Al", 0.0674, 0.9758, 0.6228], ["O", 0.0996, 0.0191, 0.558], ["Al", 0.4745, 0.1232, 0.2708], ["O", 0.3636, 0.5134, 0.336], ["N", 0.7721, 0.4342, 0.7085], ["N", 0.6118, 0.117, 0.5414], ["Al", 0.8664, 0.838, 0.7698], ["O", 0.0338, 0.9377, 0.7382], ["O", 0.9621, 0.3535, 0.5443], ["O", 0.5374, 0.4056, 0.3663], ["O", 0.9469, 0.5381, 0.4947], ["O", 0.6192, 0.0926, 0.2698], ["O", 0.5436, 0.2968, 0.2685], ["O", 0.0709, 0.2748, 0.3919], ["N", 0.0685, 0.7995, 0.4946], ["Al", 0.3077, 0.5925, 0.4948], ["Al", 0.4854, 0.1586, 0.5105], ["O", 0.6451, 0.7449, 0.616], ["O", 0.8376, 0.9795, 0.7367], ["O", 0.6069, 0.1189, 0.868], ["Al", 0.4092, 0.6789, 0.3494], ["Al", 0.195, 0.3196, 0.4397], ["O", 0.2466, 0.7131, 0.4868], ["Al", 0.8932, 0.1655, 0.3981], ["Al", 0.9839, 0.8553, 0.5361], ["O", 0.2526, 0.1963, 0.3584], ["Al", 0.8172, 0.2982, 0.6987], ["O", 0.9144, 0.5247, 0.6184], ["O", 0.0264, 0.4986, 0.3557], ["Al", 0.2721, 0.6038, 0.8139], ["O", 0.4886, 0.0783, 0.6566], ["O", 0.3934, 0.1885, 0.8647], ["Al", 0.5412, 0.2107, 0.841], ["O", 0.5348, 0.199, 0.7698], ["Al", 0.2728, 0.7612, 0.7109], ["O", 0.3198, 0.7581, 0.8422], ["O", 0.738, 0.6471, 0.8671], ["O", 0.7091, 0.5826, 0.4337], ["Al", 0.6151, 0.9056, 0.4224], ["O", 0.9532, 0.6554, 0.4051], ["O", 0.1563, 0.71, 0.5884], ["Al", 0.7585, 0.2268, 0.2997], ["O", 0.681, 0.2679, 0.3524], ["O", 0.3667, 0.3916, 0.4271], ["O", 0.0952, 0.2349, 0.7279], ["N", 0.5209, 0.2321, 0.4477], ["O", 0.1703, 0.279, 0.5759], ["Al", 0.9513, 0.3648, 0.802], ["O", 0.6863, 0.7487, 0.7835], ["Al", 0.0673, 0.3468, 0.6895], ["O", 0.2811, 0.5701, 0.5621], ["Al", 0.7707, 0.7065, 0.5866], ["O", 0.4558, 0.8317, 0.5733], ["O", 0.0654, 0.6932, 0.3054], ["O", 0.5239, 0.9841, 0.4038], ["Al", 0.5161, 0.409, 0.5669], ["N", 0.9197, 0.2645, 0.6475], ["Al", 0.4896, 0.8238, 0.8267], ["Al", 0.3424, 0.5704, 0.7071], ["Al", 0.1687, 0.9184, 0.7129], ["Al", 0.1014, 0.6744, 0.5244], ["O", 0.3741, 0.9762, 0.4985], ["O", 0.8909, 0.1089, 0.8995], ["N", 0.9523, 0.7939, 0.6063], ["O", 0.4494, 0.6476, 0.8144], ["O", 0.8984, 0.4899, 0.8036], ["Al", 0.2617, 0.4391, 0.6028], ["Al", 0.1134, 0.6875, 0.3731], ["N", 0.149, 0.4259, 0.4782], ["Al", 0.0566, 0.2633, 0.5272], ["O", 0.2615, 0.6332, 0.7489], ["O", 0.6386, 0.9457, 0.4868], ["O", 0.6964, 0.1366, 0.7177], ["O", 0.8366, 0.7947, 0.3565], ["N", 0.2121, 0.4774, 0.6601], ["Al", 0.978, 0.4058, 0.4794], ["Al", 0.5428, 0.1522, 0.3906], ["N", 0.8014, 0.7354, 0.5163], ["O", 0.4422, 0.8254, 0.3116], ["Al", 0.5575, 0.8365, 0.6277], ["Al", 0.4974, 0.9363, 0.5215], ["Al", 0.7576, 0.1134, 0.51], ["O", 0.1293, 0.3743, 0.2807], ["Al", 0.8958, 0.6586, 0.4683], ["O", 0.1471, 0.1939, 0.4875], ["O", 0.4833, 0.6606, 0.4819], ["O", 0.5142, 0.8563, 0.2088], ["O", 0.6047, 0.4784, 0.7772], ["Al", 0.5781, 0.9194, 0.2676], ["O", 0.5729, 0.767, 0.3822], ["N", 0.4064, 0.2182, 0.5644], ["N", 0.2163, 0.8848, 0.3933], ["O", 0.7867, 0.5348, 0.3236], ["Al", 0.808, 0.6423, 0.3743], ["Al", 0.3913, 0.161, 0.6434], ["Al", 0.0033, 0.0633, 0.7127], ["O", 0.8946, 0.9227, 0.8311], ["O", 0.668, 0.3855, 0.8575], ["Al", 0.7351, 0.4439, 0.6424], ["O", 0.5035, 0.317, 0.6755], ["Al", 0.2323, 0.8641, 0.4612], ["N", 0.6682, 0.5293, 0.6069], ["O", 0.339, 0.4467, 0.7577], ["Al", 0.7278, 0.7868, 0.8501], ["Al", 0.2314, 0.1795, 0.5432], ["N", 0.2166, 0.0403, 0.6605], ["O", 0.1358, 0.188, 0.826], ["O", 0.8598, 0.2283, 0.458], ["Al", 0.5099, 0.051, 0.7332], ["Al", 0.5304, 0.3949, 0.4375], ["O", 0.6874, 0.0096, 0.6243], ["Al", 0.929, 0.5816, 0.7427], ["Al", 0.759, 0.5474, 0.8214], ["N", 0.4158, 0.0691, 0.3373], ["O", 0.4243, 0.4668, 0.6036], ["O", 0.715, 0.9155, 0.2915], ["Al", 0.3032, 0.7004, 0.6044], ["N", 0.3963, 0.7522, 0.6651], ["O", 0.8788, 0.2141, 0.3371], ["Al", 0.591, 0.3539, 0.7345], ["Al", 0.9671, 0.0993, 0.8403], ["O", 0.9714, 0.3824, 0.7344], ["Al", 0.9007, 0.3711, 0.6011], ["Al", 0.1908, 0.3224, 0.7858], ["Al", 0.6281, 0.64, 0.4849], ["Al", 0.7424, 0.0485, 0.762], ["Al", 0.3693, 0.3727, 0.3586], ["O", 0.3519, 0.0119, 0.2299], ["Al", 0.0482, 0.3595, 0.3358], ["Al", 0.7394, 0.865, 0.348], ["Al", 0.6146, 0.1169, 0.6114], ["Al", 0.9288, 0.5189, 0.3054], ["N", 0.8537, 0.169, 0.8127], ["O", 0.8713, 0.6819, 0.7723], ["Al", 0.5314, 0.5853, 0.7723], ["O", 0.2831, 0.7062, 0.3796], ["O", 0.5179, 0.6072, 0.7031], ["N", 0.6409, 0.885, 0.87], ["Al", 0.6324, 0.3789, 0.3205], ["O", 0.7215, 0.2933, 0.6169], ["O", 0.5476, 0.4651, 0.5042], ["O", 0.8884, 0.1106, 0.5482], ["N", 0.0884, 0.7227, 0.6996], ["Al", 0.3775, 0.8952, 0.3591], ["O", 0.3267, 0.9289, 0.7335], ["O", 0.8576, 0.3782, 0.2694], ["Al", 0.5577, 0.5749, 0.644], ["Al", 0.8677, 0.1005, 0.6171], ["O", 0.1301, 0.4308, 0.8167], ["O", 0.7854, 0.9922, 0.3998], ["O", 0.9657, 0.0411, 0.6462], ["H", 0.0696, 0.7689, 0.288], ["H", 0.2261, 0.4304, 0.2812], ["H", 0.4705, 0.7605, 0.2039], ["H", 0.37, 0.9516, 0.2105], ["H", 0.6349, 0.4104, 0.8869], ["H", 0.6024, 0.8591, 0.9057], ["H", 0.3078, 0.1701, 0.8514], ["H", 0.8926, 0.0628, 0.9298]]}, "definitions": "The barrier for holes is the channel's valence edge less the insulator's, and that for electrons is the insulator's conduction edge less the channel's. By our own rule, the glass's valence edge passes over one filled level for every 20 anions, which in oxides usually puts it 0.2 to 0.7 eV under the highest, and with nitrogen can put it further. Its conduction edge passes over up to as many empty levels that are spread over fewer than ten atoms.", "run_times": ["r²SCAN and HSE06 on the channel in our DFT code, 2 runs (3 to 12 atoms): 24 to 45 s each on 16 vCPUs (AMD EPYC, Intel Xeon).", "melt, quench and vibrations of the glass with PET-MAD, 6 runs (130 atoms): 1,934 to 3,005 s each on 4 vCPUs (AMD EPYC).", "r²SCAN relaxation of the glass in our DFT code, 6 runs (130 atoms): 76 to 394 s each on 16 vCPUs (AMD EPYC, Intel Xeon).", "levels of the glass in our DFT code, once with HSE06 and twice with dielectric-dependent PBE0, 6 runs (130 atoms): 138 to 437 s each on 16 vCPUs (AMD EPYC, Intel Xeon).", "melt and quench of the film with PET-MAD, 16 runs (163 atoms): 1,079 to 4,240 s each on 4 vCPUs (AMD EPYC, Intel Xeon).", "relaxation of the sheet on the film with PET-MAD and D3, 16 runs (199 atoms): 601 to 981 s each on 4 vCPUs (AMD EPYC).", "r²SCAN+rVV10 relaxation of the stack in our DFT code, 16 runs (199 atoms): 67 to 233 s each on 16 vCPUs (AMD EPYC, Intel Xeon)."]}